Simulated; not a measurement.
{"formula": "Sc3V3Ru10B4", "space_group": "Amm2", "property": "relaxed structure and formation energy", "method": {"name": "r²SCAN", "program": "dft", "known_error": "On alloys and other crystals with few anions or none in our tests, it missed measured formation enthalpies by 0.05 eV per atom and volumes by 1.5% on average. Its competing phases and elements may have used any of our builds. Put on one zero, their energies agreed within 0.13 meV per atom in nine of ten, but about one magnetic run in fifty ended in another state."}, "notes": ["A learned potential took the relaxation's first steps, and DFT finished it. No distortion of lower symmetry was looked for, except any that an order of spins or orbitals brings, so the crystal may be unstable against one.", "The hull is built from a list of measured and predicted phases of these elements, in the same method. Most of those were relaxed by a learned potential and then loosely by DFT, which in a few left the potential's cell as it was.", "In our tests the cohesive energies of 22 transition metals missed by 0.4 eV per atom on average, and a compound carries its elements' errors in proportion.", "The states at the Fermi level are averaged over about 0.1 eV.", "A label such as Sc1 counts that element's sites, in the structure's order.", "Our list of phases has no other structure of this formula, so none was compared."], "values": {"formation_energy_eV_per_atom": -0.578, "energy_above_hull_meV_per_atom": 0, "cohesive_energy_eV_per_atom": 6.27, "band_gap_eV": 0.0, "states_at_fermi_level_per_eV_per_atom": 0.64, "unenhanced_sommerfeld_coefficient_mJ_per_K2_per_mol_of_atoms": 1.5, "density_g_per_cm3": 8.73, "volume_Å3_per_atom": 12.76, "magnetic_order": "none", "dimensions_of_bonding": 3, "is_polar": true, "nearest_neighbours_Å": {"Ru–B": 2.18, "V–Ru": 2.53, "V–B": 2.61, "Sc–B": 2.63}, "neighbours": {"Sc1 and Sc2": "3 B at 2.63 to 2.81 Å, 10 Ru at 2.73 to 3.02 Å, 2 Sc at 2.98 Å and 2 V at 3.38 to 3.42 Å", "V1": "3 B (1 at 2.61 and 2 at 2.80 Å), 10 Ru (2 at 2.63, 4 at 2.70 and 4 at 2.83 Å) and 2 V at 2.98 Å", "V2": "8 Ru at 2.53 to 2.57 Å, 2 V at 2.98 Å and 3 Sc (1 at 3.38, 1 at 3.41 and 1 at 3.42 Å)", "Ru1": "4 B (2 at 2.18 and 2 at 2.21 Å), 4 Sc at 2.73 Å and 6 Ru (2 at 2.77, 2 at 2.78 and 2 at 2.98 Å)", "Ru2": "4 B at 2.21 Å, 2 V at 2.63 Å, 6 Ru (2 at 2.64, 2 at 2.80 and 2 at 2.98 Å) and 2 Sc at 2.83 Å", "Ru3 and Ru5": "2 B at 2.18 to 2.19 Å (86° apart), 4 V at 2.56 to 2.83 Å, 6 Ru at 2.64 to 3.03 Å and 2 Sc at 2.89 to 3.02 Å", "Ru4 and Ru6": "2 B at 2.18 to 2.19 Å (86° apart), 2 V at 2.53 to 2.54 Å, 6 Ru at 2.77 to 3.03 Å and 4 Sc at 2.81 to 2.90 Å", "B1": "6 Ru (4 at 2.19 and 2 at 2.21 Å) and 3 Sc (1 at 2.68 and 2 at 2.78 Å)", "B2 and B3": "6 Ru at 2.18 to 2.21 Å, 1 V at 2.61 to 2.80 Å and 2 Sc at 2.63 to 2.81 Å"}, "lowest_mixture_of_other_formulas": [{"formula": "Sc2VRu5B2", "space_group": "P4/mbm", "share_of_atoms": 0.5, "formation_energy_eV_per_atom": -0.616, "structure_is_from": "Alexandria"}, {"formula": "ScV2Ru5B2", "space_group": "Cmmm", "share_of_atoms": 0.5, "formation_energy_eV_per_atom": -0.535, "structure_is_by_analogy": true}], "energy_above_that_mixture_meV_per_atom": -2}, "structure": {"cell": {"a": 2.984, "b": 13.07, "c": 13.089}, "sites": [["Sc", "2a", 0, 0, 0], ["Sc", "4d", 0, 0.1747, 0.3264], ["V", "2a", 0, 0, 0.6508], ["V", "4d", 0, 0.2473, 0.0751], ["Ru", "2b", 0.5, 0, 0.3293], ["Ru", "2b", 0.5, 0, 0.816], ["Ru", "4e", 0.5, 0.1043, 0.5144], ["Ru", "4e", 0.5, 0.1093, 0.1482], ["Ru", "4e", 0.5, 0.1736, 0.713], ["Ru", "4e", 0.5, 0.1784, 0.9339], ["B", "2a", 0, 0, 0.2047], ["B", "2a", 0, 0, 0.4512], ["B", "4d", 0, 0.1243, 0.8251]], "relaxed_in": "r²SCAN", "before_relaxation": {"source": "a guess, made by putting other elements into another crystal's structure, and relaxing or resizing it with learned potentials", "space_group": "Amm2", "cell": {"a": 2.983, "b": 13.086, "c": 13.115}, "sites": [["Sc", "2a", 0, 0, 0], ["Sc", "4d", 0, 0.1747, 0.3266], ["V", "2a", 0, 0, 0.6497], ["V", "4d", 0, 0.2476, 0.0767], ["Ru", "2b", 0.5, 0, 0.3294], ["Ru", "2b", 0.5, 0, 0.8149], ["Ru", "4e", 0.5, 0.1042, 0.5146], ["Ru", "4e", 0.5, 0.1094, 0.1482], ["Ru", "4e", 0.5, 0.1734, 0.7135], ["Ru", "4e", 0.5, 0.1788, 0.9339], ["B", "2a", 0, 0, 0.2045], ["B", "2a", 0, 0, 0.4514], ["B", "4d", 0, 0.1239, 0.8266]]}}, "notes_on_the_results": {"notes": ["The formation energy is relative to hcp Sc (ferromagnetic in r²SCAN, unlike the real metal; the moments lower that metal by about 40 meV per Sc atom), bcc V, hcp Ru and α-rhombohedral B.", "The relaxed crystal is itself among the listed phases, one built by analogy with a form of Sc₃Nb₃Ru₁₀B₄.", "No lower state came from starting with parallel or opposed spins. The first, coarse run had moments, which died in the relaxation."]}, "run_times": {"relaxation_and_ground_state": ["The learned potential PET-OMat, first guess at the structure, which DFT may not use (20 atoms): 6 s on 4 vCPUs (AMD EPYC).", "r²SCAN single point, 4 runs (20 atoms): from 25 s (126 k-points, light settings) to 40 s (32 k-points, spin-polarised) on 4 vCPUs (Intel Xeon), summing to 2.0 min.", "r²SCAN single point, 7 runs: from 11 s (20 atoms, 126 k-points, spin-polarised, light settings) to 1.7 min (40 atoms, 64 k-points, spin-polarised, light settings) on 16 vCPUs (AMD EPYC), summing to 4.0 min.", "r²SCAN relaxation, 2 runs (20 atoms, 144 k-points, spin-polarised, 5 steps): 51 to 69 s each on 16 vCPUs (AMD EPYC).", "r²SCAN single point with band energies (20 atoms, 162 k-points, bands at 166 k-points): 37 s on 16 vCPUs (AMD EPYC).", "Together these used 1.9 vCPU-hours."]}}